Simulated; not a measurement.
{"formula": "Y6Si2TeSe3", "space_group": "C2/m", "property": "surface energy and work function", "of": {"face": "(1 0 0)", "terminations": ["Se, with Y2Si at 0.14 Å beneath it as cut", "Y, with TeSe at 0.14 Å beneath it as cut"]}, "method": {"name": "r²SCAN+rVV10 on a slab", "program": "dft", "known_error": "In our r²SCAN tests, work functions were 0.2 eV too low on average and up to 0.7 (37 faces of 16 crystals), and five elements' mean surface energies within 21% of measurement; compounds' are untested."}, "notes": ["The surface stress is rough: in our test on one face of a metal, it went from 0.8 to 1.9 N/m with the mesh and the thickness.", "The cut breaks 5.8 Y–Se (2.99 to 3.00 Å), 2.9 Y–Si (2.80 Å) and 2.9 Y–Te (3.05 Å) bonds per nm², for the two new faces together.", "The slab's two sides differ, so its energy and stress are their means, and any pair of numbers is in the order of the terminations.", "The slab is bare and stoichiometric. A learned potential (PET-OMat) chose its cut and starting positions, from which r²SCAN+rVV10 relaxed it, with its middle held. A reconstruction may have been missed, and no other thickness was tried.", "The values leave out spin–orbit coupling."], "structure": {"cell": {"a": 18.015, "b": 4.13, "c": 8.336, "beta": 102.86}, "sites": [["Y", "4i", 0.1703, 0, 0.5765], ["Y", "4i", 0.1733, 0, 0.1057], ["Y", "4i", 0.4919, 0, 0.7301], ["Si", "4i", 0.3327, 0, 0.6646], ["Te", "2a", 0, 0, 0], ["Se", "2c", 0, 0, 0.5], ["Se", "4i", 0.3377, 0, 0.1635]], "relaxed_in": "r²SCAN+rVV10", "starting_structure": "a calculated one from the Alexandria database", "slab": {"atoms": 24, "thickness_A": 17.6, "surface_cell": {"a": 4.13, "b": 8.34, "gamma": 90.0}}}, "values": {"mean_surface_energy_J_per_m2": 0.78, "work_function_eV": [3.53, 2.75], "mean_tensile_surface_stress_averaged_over_directions_N_per_m": 1.4, "outer_atoms_move_out_from_slab_middle_A": [{"Se": 0.01}, {"Y": -0.35}]}, "ground_state": {"method": "r²SCAN+rVV10", "program": "dft", "energy_above_hull_meV_per_atom": 35, "magnetic_order": "none"}, "run_times": {"this_property": ["The learned potential PET-OMat, first guess at the structure, which DFT may not use (12 atoms): 7 s on 4 vCPUs (AMD EPYC).", "The learned potential PET-OMat, screening and relaxations of candidate slabs, 3 runs (at most 112 atoms): from 29 s (1 face) to 3.8 min (17 faces) on 16 vCPUs (AMD EPYC), summing to 5.0 min.", "r²SCAN+rVV10 relaxation in a fixed cell, 4 runs (cell with vacuum): from 27 s (24 atoms, 45 k-points, 4 steps) to 3.3 min (48 atoms, 16 k-points, 4 steps) on 16 vCPUs, summing to 7.5 min.", "r²SCAN+rVV10 single point, 8 runs: from 22 s (12 atoms, 690 k-points) to 3.3 min (48 atoms, 30 k-points, cell with vacuum) on 16 vCPUs, summing to 11 min.", "Together these used 6.2 vCPU-hours.", "These runs were for 4 cuts of its faces together."]}}